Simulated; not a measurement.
{"formula": "Sc7Sn3", "space_group": "Immm", "property": "Mössbauer parameters", "of": {"nucleus": "119Sn"}, "method": {"name": "r²SCAN", "program": "dft", "known_error": "In our tests its isomer shifts missed 27 measured ones by 0.12 mm/s on average, and its splittings were typically a quarter off, and too large for tin(II)."}, "notes": ["The parameters are for atoms at rest. Velocities are for the γ ray of 23.87 keV. The splitting has the sign of eQVzz, for the excited level's tabulated quadrupole moment Q of −132 mb (Stone, IAEA, INDC(NDS)-0833, 2021). A site's number counts its element's sites in the structure's order.", "The hyperfine field rests on the calculated magnetic order, leaves out its orbital and dipolar parts, and isn't given as a value. At Sb in Pd₂MnSb it was 15% too large (Phys. Rev. C 13, OSTI 7362589).", "The isomer shift is against CaSnO₃ or SnO₂, from the density at the nucleus by a straight line that is fitted to the measured shifts of 27 sites. How well it ranks similar crystals hasn't been tested.", "Spin–orbit coupling is left out, which can move the gradients at and beside Sn. In our tests it moved some heavy elements' by next to nothing, and Bi's in Bi₂Se₃ by over half.", "The gradients are those of the magnetic state, whose order, uneven filling of the orbitals or slight distortion can give a site a gradient or an asymmetry that the structure's symmetry forbids.", "Where the asymmetry is near 1, the signs and Vzz's axis say little.", "The remaining notes are on the crystal's structure and ground state.", "r²SCAN can give a metal moments that are too large, or that the real one lacks, and can choose the wrong order."], "caution": "The crystal's structure or ground state is in some doubt; see the notes after the results.", "values": {"sites": {"Sn1": {"isomer_shift_mm_per_s": 1.6, "quadrupole_splitting_mm_per_s": -0.56, "Vzz_1e21_V_per_m2": 6.15, "asymmetry": 0.78, "Vzz_axis": "along a", "contact_hyperfine_field_T": null}, "Sn2": {"isomer_shift_mm_per_s": 1.67, "quadrupole_splitting_mm_per_s": 0.37, "Vzz_1e21_V_per_m2": -3.98, "asymmetry": 0.83, "Vzz_axis": "along a", "contact_hyperfine_field_T": null}}, "mean_isomer_shift_mm_per_s": 1.65}, "structure": {"cell": {"a": 4.865, "b": 6.238, "c": 15.075}, "sites": [["Sc", "2a", 0, 0, 0], ["Sc", "4j", 0.5, 0, 0.3021], ["Sc", "8l", 0, 0.2506, 0.3931], ["Sn", "2d", 0.5, 0, 0.5], ["Sn", "4i", 0, 0, 0.1978]], "relaxed_in": "r²SCAN", "starting_structure": "a calculated one from the Alexandria database"}, "ground_state": {"method": "r²SCAN", "program": "dft", "energy_above_hull_meV_per_atom": 34, "magnetic_order": "ferromagnetic"}, "notes_on_the_results": {"notes": ["At Sn1 the calculation gives a contact hyperfine field of −32.1 T, counted as positive along the crystal's net spin moment.", "At Sn2 the calculation gives a contact hyperfine field of −24.2 T, counted as positive along the crystal's net spin moment.", "By Löwdin's projections, Sn1's valence shell holds 1.42 s and 3.50 p electrons, of which the p orbital along the axis of Vzz holds 1.16 electrons, and the two across it 1.17 each on average; Sn2's valence shell holds 1.41 s and 3.53 p electrons, of which the p orbital along the axis of Vzz holds 1.20 electrons, and the two across it 1.17 each on average. These counts move charge from anions to cations, so they compare only between sites with like neighbours, and to about 0.03 electron. In our tests an imbalance of under 0.2 electron followed the gradient poorly. In a few test crystals an s electron was worth about +3.6 mm/s of shift, and a p electron −0.4.", "The remaining notes are on the crystal's structure and ground state.", "The crystal's relaxation moved far from the starting structure.", "The crystal's relaxation began in space group C2/m with 10 atoms in the primitive cell, and ended within 0.03 Å of the higher symmetry of space group Immm."]}, "run_times": {"this_property": ["r²SCAN single point with electric field gradients, 2 runs (10 atoms, spin-polarised): 71 s (960 k-points) and 3.0 min (1,944 k-points) on 16 vCPUs.", "r²SCAN single point (10 atoms, 384 k-points, spin-polarised): 40 s on 16 vCPUs (AMD EPYC).", "Together these used 77 vCPU-minutes."]}}